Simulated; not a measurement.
{"formula": "CrRuO4", "space_group": "I4_1md", "property": "electric field gradients and quadrupole couplings", "method": {"name": "r²SCAN+U (U = 1 eV on Cr)", "program": "dft", "known_error": "In our tests on 74 crystals, none a known magnet or with a U, 83 quadrupole couplings lay typically 10% from the measured ones, but small ones can be far off, and in four salts with nearly degenerate d orbitals Fe's Mössbauer splittings were mostly 1.6 to 3 times too large."}, "notes": ["The gradients are for atoms at rest. Vzz is the tensor's principal value of largest size. A coupling is the size of eQVzz/h, for the isotope's tabulated quadrupole moment Q (Stone, IAEA, INDC(NDS)-0833, 2021). A site's number counts its element's sites in the structure's order.", "The gradients are those of the magnetic state, whose order, uneven filling of the orbitals or slight distortion can give a site a gradient or an asymmetry that the structure's symmetry forbids. Where it makes a site's atoms differ, the largest is given. An NQR line leaves out the hyperfine field of that order, which would split it.", "The remaining notes are on the crystal's structure and ground state.", "r²SCAN+U can choose the wrong magnetic order, or give one to a crystal that really has none."], "caution": "Some of these results are doubtful; see the notes after them.", "values": {"sites": {"Cr": {"Vzz_1e21_V_per_m2": 1.17, "asymmetry": 0.25, "isotope": "53Cr", "quadrupole_coupling_size_MHz": 4.23, "highest_NQR_line_MHz": 2.13}, "Ru": {"Vzz_1e21_V_per_m2": 2.98, "asymmetry": 0.32, "isotope": "101Ru", "quadrupole_coupling_size_MHz": 33.2, "highest_NQR_line_MHz": 9.76}, "O1": {"Vzz_1e21_V_per_m2": -5.63, "asymmetry": 0.62, "Vzz_axis": "at right angles to c", "isotope": "17O", "quadrupole_coupling_size_MHz": 3.48, "highest_NQR_line_MHz": 0.981}, "O2": {"Vzz_1e21_V_per_m2": -8.12, "asymmetry": 0.75, "Vzz_axis": "at right angles to c", "isotope": "17O", "quadrupole_coupling_size_MHz": 5.03, "highest_NQR_line_MHz": 1.39}}}, "structure": {"cell": {"a": 6.441, "c": 5.934}, "sites": [["Cr", "4a", 0, 0, 0], ["Ru", "4a", 0, 0, 0.4889], ["O", "8b", 0, 0.1996, 0.2519], ["O", "8b", 0, 0.1925, 0.7469]], "relaxed_in": "r²SCAN+U (U = 1 eV on Cr)", "starting_structure": "a calculated one from the Alexandria database"}, "ground_state": {"method": "r²SCAN+U", "program": "dft", "energy_above_hull_meV_per_atom": 0, "magnetic_order": "ferrimagnetic"}, "notes_on_the_results": {"notes": ["By Löwdin's projections, O1's p orbital along the axis of Vzz holds 1.71 electrons, and the two across it 1.60 each on average; O2's p orbital along the axis of Vzz holds 1.76 electrons, and the two across it 1.58 each on average. These counts move charge from anions to cations, so they compare only between sites with like neighbours, and to about 0.03 electron. In our tests an imbalance of under 0.2 electron followed the gradient poorly.", "At Cr and Ru, a coarser mesh of k-points may change the gradient by up to a quarter, or by 0.04 × 10²¹ V/m² where it is small.", "The remaining notes are on the crystal's structure and ground state.", "The electrons with a U may settle in several states, and this is the lowest that a search found in this cell.", "The crystal comes out as a metal with its U, which suits insulators: a U favours moments, and an order of charges or orbitals that would open a gap can be missed.", "The ground state leaves out spin–orbit coupling, which is strong on Ru, and can change or remove the moments, and with them the order and any gap."]}, "run_times": {"this_property": ["r²SCAN+U single point with electric field gradients, 2 runs (12 atoms, spin-polarised): 28 s (9×9×9 k-mesh) and 49 s (1,536 k-points) on 16 vCPUs (AMD EPYC).", "r²SCAN+U single point (12 atoms, 9×9×9 k-mesh, spin-polarised): 27 s on 16 vCPUs (AMD EPYC).", "Together these used 28 vCPU-minutes."]}}